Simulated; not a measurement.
{"formula": "C10H26Cl2MgN6O8", "space_group": "P-1", "property": "relaxed structure and formation energy", "method": {"name": "r²SCAN+rVV10", "program": "dft", "known_error": "On molecular and organic crystals with hydrogen in our tests, none with a Hubbard U, it put 14 formation energies 0.1 eV per atom below their measured enthalpies, and made volumes 5% too small, on average. Its competing phases and elements may have used any of our builds. Put on one zero, their energies agreed within 0.13 meV per atom in nine of ten, but about one magnetic run in fifty ended in another state."}, "notes": ["The hull is built from a list of measured and predicted phases of these elements, in the same method. Most of those were relaxed by a learned potential and then loosely by DFT, which in a few left the potential's cell as it was.", "The formation energy leaves out zero-point energy, which matters with so much hydrogen, and in our tests those of compounds rich in N–H bonds lay 0.06 to 0.19 eV per atom below their measured enthalpies.", "The cohesive energy is relative to free atoms, and not to free molecules.", "An organic compound can lie far above the hull and still keep, since its bonds change only over high barriers.", "The groups are judged by their atoms' distances, and leave out bonds to metals.", "A label such as N1 counts that element's sites, in the structure's order.", "The formation energy is relative to N₂ molecules, H₂ molecules, hcp Mg, graphite, O₂ molecules and Cl₂ molecules.", "Our list of phases has no other structure of this formula, so none was compared.", "In a crystal of molecules, the gap in r²SCAN+rVV10 was typically 35 to 45% narrower than by G₀W₀ in our tests."], "values": {"formation_energy_eV_per_atom": -0.666, "energy_above_hull_meV_per_atom": 100, "cohesive_energy_eV_per_atom": 4.32, "band_gap_eV": 3.65, "gap_is_direct": false, "least_direct_gap_eV": 3.76, "density_g_per_cm3": 1.57, "volume_Å3_per_atom": 9.03, "magnetic_order": "none", "covalent_groups_of_non_metals_per_formula_unit": {"C5H7N3O": 2, "H2O": 6}, "dimensions_of_bonding": 0, "is_polar": false, "nearest_neighbours_Å": {"H–O": 0.97, "N–H": 1.01, "H–C": 1.08, "C–O": 1.25, "N–C": 1.34, "Mg–O": 2.03, "H–Cl": 2.14}, "neighbours": {"N1": "2 C at 1.34 and 1.35 Å (121° apart)", "N2": "3 C (1 at 1.35, 1 at 1.39 and 1 at 1.46 Å)", "N3": "2 H at 1.01 and 1.02 Å (118° apart) and 1 C at 1.34 Å", "H1, H7, H8, H9 and H11": "1 C at 1.08 to 1.09 Å", "H2": "1 O at 1.00 Å, facing 1 N at 1.73 Å (O–H···N 170°)", "H3": "1 O at 0.99 Å, facing 1 O at 1.68 Å (O–H···O 178°)", "H4, H6 and H10": "1 O at 0.98 Å, facing 1 Cl at 2.14 to 2.21 Å (O–H···Cl 168 to 178°)", "H5": "1 O at 0.97 Å, facing 1 Cl at 2.26 Å (O–H···Cl 149°)", "H12": "1 N at 1.02 Å, facing 1 Cl at 2.37 Å (N–H···Cl 167°)", "H13": "1 N at 1.01 Å, facing 1 O at 1.96 Å (N–H···O 159°)", "Mg": "6 O (2 at 2.03, 2 at 2.06 and 2 at 2.08 Å) [MgO₆ octahedron]", "C1": "1 H at 1.08 Å, 1 N at 1.35 Å and 1 C at 1.36 Å (N–C–C 122°)", "C2": "1 O at 1.25 Å and 2 N at 1.35 and 1.39 Å", "C3": "1 H at 1.08 Å and 2 C at 1.36 and 1.42 Å (C–C–C 117°)", "C4": "2 N at 1.34 Å and 1 C at 1.42 Å", "C5": "3 H at 1.09 Å and 1 N at 1.46 Å", "O1, O2 and O4": "2 H at 0.97 to 1.00 Å (105 to 110° apart) and 1 Mg at 2.03 to 2.08 Å", "O3": "1 C at 1.25 Å", "Cl": "4 H at 2.14 to 2.26 Å"}, "lowest_mixture_of_other_formulas": [{"formula": "(NH4)2CO3·H2O", "space_group": "Pnma", "share_of_atoms": 0.321, "formation_energy_eV_per_atom": -0.855, "structure_is_from": "OQMD"}, {"formula": "NH4Cl", "space_group": "P-43m", "share_of_atoms": 0.226, "formation_energy_eV_per_atom": -0.706, "structure_is_from": "the Materials Project"}, {"formula": "NH4CH2O2N", "space_group": "Ibam", "share_of_atoms": 0.207, "formation_energy_eV_per_atom": -0.731, "structure_is_from": "the Materials Project"}, {"formula": "C", "share_of_atoms": 0.151}, {"formula": "Mg(OH)2", "space_group": "P-3m1", "share_of_atoms": 0.094, "formation_energy_eV_per_atom": -1.908, "structure_is_from": "the Materials Project"}], "energy_above_that_mixture_meV_per_atom": 100}, "measured": ["Measured at an unlisted temperature: a = 7.608 Å, b = 7.987 Å, c = 10.443 Å, α = 104.50°, β = 94.35° and γ = 116.79° (Mastropietro et al., Crystal Growth & Design, 2007; COD 4504176). The relaxed volume is 10.6% smaller. In the measured cell, the relaxed fractional coordinates put every atom but H within 0.25 Å of its measured place, and every H within 0.31 Å. A measured place of H is often rough, above all where it was found with X-rays, which hardly see H and put it too near the atom that it is bonded to.", "Measured: volume 10.10 Å³/atom (293 K, diffraction)."], "structure": {"cell": {"a": 7.446, "b": 7.473, "c": 10.121, "alpha": 104.09, "beta": 93.72, "gamma": 116.58}, "sites": [["N", "2i", 0.1209, 0.8455, 0.6071], ["N", "2i", 0.1137, 0.3298, 0.608], ["N", "2i", 0.438, 0.8656, 0.6277], ["H", "2i", 0.0282, 0.4713, 0.7765], ["H", "2i", 0.1392, 0.863, 0.7817], ["H", "2i", 0.1148, 0.0056, 0.2553], ["H", "2i", 0.1596, 0.8454, 0.1469], ["H", "2i", 0.239, 0.8337, 0.9162], ["H", "2i", 0.2851, 0.4072, 0.0722], ["H", "2i", 0.3142, 0.6359, 0.3571], ["H", "2i", 0.3222, 0.2477, 0.6887], ["H", "2i", 0.3201, 0.4729, 0.7963], ["H", "2i", 0.3883, 0.2694, 0.0239], ["H", "2i", 0.4358, 0.4902, 0.6485], ["H", "2i", 0.4787, 0.9716, 0.7236], ["H", "2i", 0.4521, 0.1625, 0.412], ["Mg", "1a", 0, 0, 0], ["C", "2i", 0.0212, 0.6184, 0.3326], ["C", "2i", 0.0642, 0.2162, 0.468], ["C", "2i", 0.2076, 0.6769, 0.4063], ["C", "2i", 0.2564, 0.7976, 0.5478], ["C", "2i", 0.3112, 0.3887, 0.69], ["O", "2i", 0.0646, 0.902, 0.1612], ["O", "2i", 0.1262, 0.8489, 0.8765], ["O", "2i", 0.1948, 0.1755, 0.4163], ["O", "2i", 0.2803, 0.2746, 0.0723], ["Cl", "2i", 0.3669, 0.7316, 0.0746]], "relaxed_in": "r²SCAN+rVV10", "before_relaxation": {"source": "a measured one from the Crystallography Open Database", "space_group": "P-1", "cell": {"a": 7.608, "b": 7.987, "c": 10.443, "alpha": 104.5, "beta": 94.35, "gamma": 116.79}, "sites": [["N", "2i", 0.1062, 0.8379, 0.6047], ["N", "2i", 0.1245, 0.3285, 0.6083], ["N", "2i", 0.4216, 0.8632, 0.6239], ["H", "2i", 0.023, 0.4442, 0.7588], ["H", "2i", 0.136, 0.855, 0.7876], ["H", "2i", 0.146, 0.028, 0.2492], ["H", "2i", 0.188, 0.881, 0.153], ["H", "2i", 0.226, 0.828, 0.913], ["H", "2i", 0.265, 0.388, 0.046], ["H", "2i", 0.286, 0.6516, 0.3662], ["H", "2i", 0.3329, 0.2723, 0.6874], ["H", "2i", 0.333, 0.4587, 0.7822], ["H", "2i", 0.38, 0.281, 0.013], ["H", "2i", 0.4272, 0.4719, 0.6543], ["H", "2i", 0.4483, 0.9298, 0.7082], ["H", "2i", 0.4891, 0.1603, 0.4099], ["Mg", "1a", 0, 0, 0], ["C", "2i", 0.0121, 0.6269, 0.333], ["C", "2i", 0.0779, 0.2222, 0.4705], ["C", "2i", 0.1946, 0.6836, 0.4051], ["C", "2i", 0.2407, 0.796, 0.5453], ["C", "2i", 0.3215, 0.388, 0.6902], ["O", "2i", 0.0945, 0.9311, 0.1609], ["O", "2i", 0.1236, 0.8511, 0.8771], ["O", "2i", 0.2068, 0.185, 0.4199], ["O", "2i", 0.2702, 0.2736, 0.0546], ["Cl", "2i", 0.3635, 0.7286, 0.0722]]}}, "notes_on_the_results": {"notes": ["DFT reaches this structure both by itself and after a learned potential has taken the relaxation's first steps. No distortion of lower symmetry was looked for, except any that an order of spins or orbitals brings, so the crystal may be unstable against one.", "Its volume ends 11% smaller and its cell's b ends 6% shorter than in the measured structure from which it began. The calculation leaves out thermal and zero-point expansion.", "The strongest bonds, judged by their lengths, form separate MgO₆H₁₂ and C₅H₇ON₃ groups and single Cl atoms, and the shortest contact between those is H–O at 1.68 Å. Between atoms other than H it is O–O at 2.67 Å.", "The relaxed crystal is itself among the listed phases, and the Materials Project or the COD lists a sample in its space group.", "No moments survive from a start with parallel spins.", "The band gap is indirect, from a point near k = (−0.23, 0.06, 0.42) to the zone-boundary point k = (0, 0.5, −0.5). The least direct gap lies at a point near k = (0.13, 0.22, −0.5). Here k is in the reciprocal axes of the conventional cell."]}, "run_times": {"relaxation_and_ground_state": ["The learned potential PET-MAD, first guess at the structure, which DFT may not use (53 atoms): 52 s on 4 vCPUs (AMD EPYC).", "r²SCAN+rVV10 single point, 2 runs (53 atoms, 18 k-points, spin-polarised): 10 s each on 16 vCPUs (AMD EPYC).", "r²SCAN+rVV10 relaxation, 4 runs (53 atoms): from 19 s (90 k-points, 2 steps) to 25 s (18 k-points, 13 steps) on 16 vCPUs, summing to 84 s.", "r²SCAN+rVV10 single point with band energies, 2 runs (53 atoms, 18 k-points): 12 s (bands at 68 k-points) and 17 s (bands at 92 k-points) on 16 vCPUs (AMD EPYC).", "Together these used 39 vCPU-minutes."]}}